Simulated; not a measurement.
{"material": "amorphous Al₀.₉La₀.₁O₁.₅ on monolayer MoS₂", "family": "amorphous insulators on monolayer channels", "design": {"channel": "MoS2", "host": "Al", "guest": "La", "share": 0.1, "nitrogen": 0}, "what": "one cell of amorphous Al₀.₉La₀.₁O₁.₅", "formula": "Al43La5O72", "method": "Quenched from the melt with the learned potential PET-MAD, which also gave the vibrations, and relaxed with its cell in r²SCAN (our DFT code). The gap with vibrations is from one snapshot, so its difference from the gap at rest is noisy. A gap is at Γ. It passes over one filled level for every 20 anions, and up to as many empty ones that are spread over fewer than ten atoms. Our DFT code is version 0.2.0, and VASP is version 6.6.1, in our patched build r10. PET-MAD gives forces in two ways, as the gradient of its energy and by a quicker direct prediction, which needn't agree with it. This cell was quenched with the gradient, and the glasses in the method's own check against measurements with the direct forces. The optical permittivity is from r²SCAN in VASP.", "check_against_measurements": {"summary": "This method failed its check, against 20 barriers for holes by photoemission on MoS₂ and WS₂ of one or more layers. A change of insulator was 1.31 eV off (root mean square), where 0.5 was allowed and predicting no change gives 1.28. The values were 1.0 eV off, and the worst, one each of TiO₂ and ZnO, 2.5 eV. Three changes of channel on silica were 0.95 eV off, against 0.57. Six conduction edges by internal photoemission were from 0.4 eV too low to 1.4 eV too high. These figures are from before hydrogen was tethered to the anions in the melt. The channel's gap, which the barrier for electrons subtracts, is unchecked, as are the density, the permittivity and the bonds.", "properties": {}}, "caveats": ["By our own rule, a cell is partly crystallised if its cations' strongest Bragg peak is over half a perfect crystal's. Glassy ones have 0.15 to 0.4 of it, and some lie between.", "The hybrid's gaps of these glasses can miss those of real films by about 2 eV either way. Silica's is 9.9 eV against a measured 8.9 (Afanas'ev and Stesmans, 2000)."], "quench_ps": 13.8, "partly_crystallised": false, "density_g_cm3": 3.338, "optical_permittivity_zz": 2.777, "gap_ev": {"r2scan": 4.098, "hse06": 5.166, "dielectric_dependent_pbe0": 6.986, "dielectric_dependent_pbe0_with_vibrations": 6.565}, "cations": {"Al": {"anions_around": 4.302, "median_bond_angstrom": 1.787}, "La": {"anions_around": 7.2, "median_bond_angstrom": 2.495}}, "largest_force_left_ev_angstrom": 0.05, "structure_from_learned_potential": {"lattice_angstrom": [[11.442, 0.0, 0.0], [0.0, 11.442, 0.0], [0.0, 0.0, 11.442]], "sites_fractional": [["O", 0.4842, 0.7211, 0.8708], ["O", 0.2951, 0.9069, 0.0749], ["O", 0.3461, 0.3804, 0.3371], ["O", 0.6558, 0.1677, 0.0187], ["Al", 0.771, 0.189, 0.6619], ["O", 0.3412, 0.6566, 0.1394], ["Al", 0.5614, 0.4354, 0.6484], ["O", 0.6947, 0.0614, 0.6084], ["Al", 0.9662, 0.5759, 0.0788], ["O", 0.1925, 0.4645, 0.7526], ["O", 0.5903, 0.5747, 0.7158], ["O", 0.8599, 0.6687, 0.671], ["Al", 0.5666, 0.0603, 0.5278], ["O", 0.5713, 0.9691, 0.4088], ["Al", 0.7121, 0.6754, 0.7077], ["O", 0.704, 0.3277, 0.6105], ["Al", 0.9538, 0.5463, 0.6596], ["Al", 0.369, 0.8198, 0.9422], ["Al", 0.6427, 0.0897, 0.885], ["Al", 0.0804, 0.3789, 0.4589], ["Al", 0.4343, 0.9297, 0.1433], ["O", 0.0704, 0.652, 0.6596], ["Al", 0.8101, 0.2004, 0.3144], ["Al", 0.7987, 0.4176, 0.5133], ["O", 0.7142, 0.7141, 0.8589], ["Al", 0.3197, 0.7327, 0.2743], ["Al", 0.6172, 0.8118, 0.9382], ["O", 0.0905, 0.8849, 0.7631], ["Al", 0.3117, 0.4151, 0.8225], ["O", 0.6422, 0.9429, 0.8364], ["O", 0.7642, 0.1458, 0.8071], ["Al", 0.5766, 0.8277, 0.3408], ["O", 0.7179, 0.444, 0.1324], ["O", 0.8728, 0.9059, 0.7159], ["O", 0.2779, 0.0416, 0.4302], ["O", 0.4643, 0.999, 0.6285], ["Al", 0.9696, 0.7791, 0.7254], ["Al", 0.2506, 0.5983, 0.0278], ["O", 0.2985, 0.2889, 0.9095], ["O", 0.2425, 0.7313, 0.9215], ["O", 0.6562, 0.8043, 0.6442], ["O", 0.9615, 0.7399, 0.8769], ["Al", 0.8308, 0.7121, 0.9607], ["Al", 0.0931, 0.7649, 0.953], ["O", 0.2048, 0.8071, 0.3366], ["O", 0.8792, 0.7065, 0.1156], ["O", 0.4386, 0.8311, 0.2645], ["O", 0.1534, 0.2535, 0.1128], ["O", 0.2289, 0.4723, 0.1307], ["O", 0.191, 0.4717, 0.5107], ["O", 0.8471, 0.2531, 0.176], ["Al", 0.2249, 0.9265, 0.7148], ["Al", 0.9678, 0.3801, 0.8878], ["O", 0.4678, 0.178, 0.5009], ["O", 0.2574, 0.8619, 0.5819], ["O", 0.8873, 0.0734, 0.0102], ["O", 0.6391, 0.6847, 0.0992], ["O", 0.9212, 0.4441, 0.761], ["O", 0.769, 0.8564, 0.0184], ["La", 0.5396, 0.3371, 0.3562], ["Al", 0.7473, 0.7842, 0.1764], ["Al", 0.897, 0.9327, 0.0711], ["La", 0.9819, 0.0646, 0.8219], ["O", 0.8281, 0.3275, 0.9501], ["Al", 0.7474, 0.4544, 0.979], ["O", 0.3461, 0.598, 0.3485], ["Al", 0.8063, 0.2004, 0.0343], ["O", 0.4801, 0.4395, 0.5201], ["O", 0.7145, 0.742, 0.3266], ["O", 0.336, 0.6066, 0.5991], ["O", 0.9173, 0.1148, 0.3715], ["O", 0.537, 0.7236, 0.4537], ["O", 0.4998, 0.1378, 0.8472], ["O", 0.3473, 0.9115, 0.8132], ["La", 0.45, 0.7673, 0.6286], ["O", 0.9558, 0.4868, 0.2047], ["Al", 0.6014, 0.5482, 0.16], ["Al", 0.3468, 0.5015, 0.2231], ["Al", 0.342, 0.5039, 0.4709], ["Al", 0.8339, 0.4038, 0.2233], ["O", 0.4991, 0.8847, 0.0108], ["O", 0.1123, 0.03, 0.217], ["O", 0.0938, 0.3545, 0.3081], ["Al", 0.9923, 0.9885, 0.3054], ["Al", 0.3486, 0.0894, 0.5524], ["O", 0.603, 0.4745, 0.9382], ["Al", 0.0955, 0.3951, 0.1544], ["O", 0.1688, 0.0734, 0.953], ["Al", 0.0031, 0.1201, 0.503], ["O", 0.6654, 0.1625, 0.3177], ["O", 0.4611, 0.4048, 0.7675], ["O", 0.9508, 0.448, 0.5287], ["Al", 0.1955, 0.5635, 0.6406], ["Al", 0.5911, 0.041, 0.2684], ["O", 0.7971, 0.3502, 0.37], ["Al", 0.1682, 0.2254, 0.963], ["O", 0.4787, 0.4475, 0.1537], ["O", 0.9158, 0.1575, 0.6217], ["La", 0.4852, 0.3054, 0.99], ["O", 0.0435, 0.8939, 0.0253], ["O", 0.3611, 0.5222, 0.9272], ["La", 0.2266, 0.198, 0.297], ["O", 0.6124, 0.5279, 0.313], ["Al", 0.199, 0.9082, 0.4453], ["O", 0.4596, 0.0746, 0.1962], ["O", 0.8842, 0.9218, 0.2224], ["O", 0.8537, 0.5575, 0.9646], ["Al", 0.6542, 0.6303, 0.4158], ["O", 0.0486, 0.251, 0.869], ["Al", 0.7237, 0.9289, 0.7012], ["Al", 0.5028, 0.5633, 0.8574], ["O", 0.1001, 0.6487, 0.0532], ["O", 0.1096, 0.2276, 0.4892], ["O", 0.6402, 0.9097, 0.2093], ["Al", 0.4098, 0.0466, 0.7704], ["O", 0.0536, 0.9741, 0.454], ["O", 0.2727, 0.0819, 0.6909], ["O", 0.0367, 0.4374, 0.0123], ["O", 0.719, 0.5459, 0.5252], ["Al", 0.1612, 0.9836, 0.0768]]}, "structure_after_r2scan": {"lattice_angstrom": [[11.441, 0.237, 0.221], [0.237, 11.379, -0.127], [0.221, -0.127, 11.499]], "sites_fractional": [["O", 0.484, 0.7216, 0.871], ["O", 0.2991, 0.9113, 0.0793], ["O", 0.3472, 0.3802, 0.3383], ["O", 0.6511, 0.1747, 0.0179], ["Al", 0.7666, 0.1901, 0.6584], ["O", 0.3366, 0.655, 0.1438], ["Al", 0.5619, 0.4338, 0.6457], ["O", 0.6954, 0.0609, 0.6045], ["Al", 0.9653, 0.5706, 0.0779], ["O", 0.1958, 0.4708, 0.7589], ["O", 0.5914, 0.5723, 0.7155], ["O", 0.8616, 0.6663, 0.6733], ["Al", 0.5653, 0.0606, 0.5316], ["O", 0.5711, 0.9709, 0.4094], ["Al", 0.7122, 0.6707, 0.7034], ["O", 0.7031, 0.3319, 0.6057], ["Al", 0.9575, 0.5429, 0.6584], ["Al", 0.3689, 0.8249, 0.9454], ["Al", 0.6399, 0.0924, 0.8847], ["Al", 0.0866, 0.3802, 0.4572], ["Al", 0.4384, 0.9304, 0.1469], ["O", 0.0701, 0.6516, 0.6588], ["Al", 0.8119, 0.1979, 0.3098], ["Al", 0.8001, 0.4208, 0.5085], ["O", 0.7151, 0.7094, 0.8572], ["Al", 0.3181, 0.734, 0.2778], ["Al", 0.6192, 0.8183, 0.9294], ["O", 0.0894, 0.8839, 0.7676], ["Al", 0.3146, 0.4153, 0.8221], ["O", 0.648, 0.9444, 0.8339], ["O", 0.7549, 0.1508, 0.8022], ["Al", 0.5689, 0.8284, 0.3422], ["O", 0.72, 0.4412, 0.1285], ["O", 0.8749, 0.9049, 0.7083], ["O", 0.2809, 0.0398, 0.4361], ["O", 0.4639, 0.0017, 0.6329], ["Al", 0.971, 0.777, 0.7244], ["Al", 0.251, 0.5998, 0.0315], ["O", 0.2991, 0.2872, 0.9026], ["O", 0.2449, 0.7357, 0.9294], ["O", 0.6566, 0.8023, 0.6443], ["O", 0.9617, 0.7409, 0.876], ["Al", 0.8309, 0.7083, 0.9566], ["Al", 0.0913, 0.7632, 0.9514], ["O", 0.2, 0.8094, 0.3421], ["O", 0.8742, 0.7048, 0.1135], ["O", 0.4339, 0.8315, 0.2667], ["O", 0.1678, 0.2478, 0.1083], ["O", 0.2302, 0.472, 0.1322], ["O", 0.1933, 0.4702, 0.5148], ["O", 0.8477, 0.25, 0.1719], ["Al", 0.2234, 0.9311, 0.7229], ["Al", 0.9731, 0.3788, 0.887], ["O", 0.4643, 0.1792, 0.5052], ["O", 0.2584, 0.8666, 0.5871], ["O", 0.8766, 0.0675, 0.0023], ["O", 0.6331, 0.677, 0.1023], ["O", 0.9323, 0.441, 0.7596], ["O", 0.7642, 0.8532, 0.0192], ["La", 0.5408, 0.3354, 0.3546], ["Al", 0.7333, 0.7751, 0.1691], ["Al", 0.8914, 0.9314, 0.0735], ["La", 0.9751, 0.0679, 0.8166], ["O", 0.8334, 0.3234, 0.9462], ["Al", 0.7484, 0.4532, 0.9757], ["O", 0.3452, 0.5992, 0.3509], ["Al", 0.8017, 0.202, 0.0326], ["O", 0.483, 0.4414, 0.5191], ["O", 0.7085, 0.7422, 0.3216], ["O", 0.3351, 0.6081, 0.5996], ["O", 0.9234, 0.1259, 0.3741], ["O", 0.5323, 0.7272, 0.4552], ["O", 0.4946, 0.1353, 0.8534], ["O", 0.3474, 0.9126, 0.8149], ["La", 0.4486, 0.7661, 0.6366], ["O", 0.9534, 0.4846, 0.2047], ["Al", 0.6001, 0.5443, 0.1648], ["Al", 0.343, 0.5012, 0.226], ["Al", 0.3431, 0.5043, 0.4708], ["Al", 0.8328, 0.4027, 0.2211], ["O", 0.5002, 0.8887, 0.0084], ["O", 0.115, 0.0331, 0.2169], ["O", 0.1015, 0.3552, 0.3067], ["Al", 0.9959, 0.9928, 0.3065], ["Al", 0.3459, 0.0917, 0.5575], ["O", 0.6045, 0.4713, 0.936], ["Al", 0.1015, 0.3902, 0.1538], ["O", 0.17, 0.0655, 0.9475], ["Al", 0.0058, 0.1276, 0.5023], ["O", 0.6687, 0.159, 0.3142], ["O", 0.4638, 0.4038, 0.7648], ["O", 0.951, 0.4475, 0.5255], ["Al", 0.198, 0.5631, 0.6445], ["Al", 0.5885, 0.0418, 0.2714], ["O", 0.7951, 0.3502, 0.3671], ["Al", 0.1721, 0.2191, 0.9566], ["O", 0.4809, 0.4459, 0.1588], ["O", 0.9146, 0.1614, 0.6227], ["La", 0.4785, 0.3098, 0.9923], ["O", 0.0428, 0.892, 0.0315], ["O", 0.3631, 0.5203, 0.9297], ["La", 0.235, 0.1891, 0.2941], ["O", 0.617, 0.5254, 0.3152], ["Al", 0.1998, 0.9106, 0.4527], ["O", 0.4545, 0.0781, 0.2059], ["O", 0.8841, 0.9421, 0.2241], ["O", 0.8571, 0.5522, 0.9634], ["Al", 0.6544, 0.6325, 0.4146], ["O", 0.0547, 0.2459, 0.8646], ["Al", 0.7259, 0.9272, 0.694], ["Al", 0.5051, 0.5627, 0.8585], ["O", 0.0962, 0.6428, 0.0456], ["O", 0.1141, 0.2294, 0.4889], ["O", 0.6285, 0.9072, 0.2045], ["Al", 0.4037, 0.0504, 0.7756], ["O", 0.0543, 0.9791, 0.4549], ["O", 0.268, 0.0856, 0.6977], ["O", 0.0403, 0.428, 0.0137], ["O", 0.723, 0.5548, 0.5238], ["Al", 0.1593, 0.9829, 0.0744]]}, "run_times": ["r²SCAN and HSE06 on the channel in our DFT code, 2 runs (3 to 12 atoms): 8 to 30 s each on 16 vCPUs (AMD EPYC, Intel Xeon).", "melt and quench of the film with PET-MAD, 16 runs (142 atoms): 2,081 to 4,354 s each on 4 vCPUs (AMD EPYC).", "relaxation of the sheet on the film with PET-MAD and D3, 16 runs (178 atoms): 449 to 817 s each on 4 vCPUs (AMD EPYC).", "r²SCAN+rVV10 relaxation of the stack in our DFT code, 16 runs (178 atoms): 58 to 168 s each on 16 vCPUs (AMD EPYC, Intel Xeon).", "melt, quench and vibrations of the glass with PET-MAD, on its energy's gradient, 6 runs (120 atoms): 4,517 to 4,738 s each on 4 vCPUs (AMD EPYC).", "r²SCAN relaxation of the glass in our DFT code, 6 runs (120 atoms): 116 to 325 s each on 16 vCPUs (AMD EPYC, Intel Xeon).", "levels of the glass in our DFT code, once with HSE06 and twice with dielectric-dependent PBE0, 6 runs (120 atoms): 191 to 395 s each on 16 vCPUs (AMD EPYC, Intel Xeon)."]}